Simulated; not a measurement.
{"defect": "Zn in place of Hf", "place": "1.0 Å into the amorphous HfO₂ from interface 1, amorphous InGa₃Zn₂O₈ under amorphous HfO₂", "stack": "amorphous HfO₂ on amorphous InGa₃Zn₂O₈", "series": ["Zn on the Hf site of amorphous HfO₂ in a stack of amorphous HfO₂ on amorphous InGa₃Zn₂O₈, by its depth at interface 1, amorphous InGa₃Zn₂O₈ under amorphous HfO₂"], "model": "The clean cell has 260 atoms and is 11.0 × 11.0 Å in the plane. It repeats 14 Å of amorphous InGa₃Zn₂O₈ and 12 Å of amorphous HfO₂, with no vacuum. The periodic stack has 14 Å of amorphous InGa₃Zn₂O₈ and 12 Å of amorphous HfO₂, with two abrupt interfaces and no hydrogen. Both glasses were melted and quenched together, with walls to keep their cations from mixing, on the learned potential NEP89, and then annealed on the learned potential PET-MAD, while a restraint kept the layers from polarising along the normal. This one was chosen from 8 that r²SCAN relaxed, by their energies, gaps, built-in fields and odd coordinations. It was quenched as InGaZnO₄, and Ga then replaced half of the In, evenly in depth and on the sites with fewer neighbours. r²SCAN aged it by keeping whichever of 601 local disturbances lowered it, and relaxed its atoms and its period at a fixed area. The glass rearranged on that replacement, with atoms moving by up to 2.3 Å, so a site may have other neighbours than in the InGaZnO₄ stack. It is one model of many possible local structures.", "method": "Plane-wave PAW DFT in our DFT code, with waves that fade out about a cutoff of 510 eV and end at 561, the one k-point (¼, ¼, ¼) and 0.01 eV of Gaussian smearing. The meta-GGA r²SCAN and the screened hybrid HSE06 each relaxed all the atoms, at a fixed lattice. The learned potential PET-MAD, which knows no charge, relaxed 40 starts near this site and proposed 11 forms. Rough neutral single points, and then the relaxed states' orbitals, suggested which charges could be stable with the Fermi level between about 0.0 and 4.5 eV on HSE06's scale below. No charge past ±4 was tried, nor past ±2 in a cell that differs from the clean one only by an O atom or an added H. r²SCAN relaxed the likeliest forms, and some that were built by rule, with the charge +1, 0, −1 or −2. In each charge that it held, it also relaxed any new form among the lowest two that another learned potential found from those forms and 32 or more distortions. That search had two rounds, whose starts and forms are counted together, repeats included. The second had more and other distortions, and handed up to twice as many forms to r²SCAN. HSE06 relaxed the lowest of them and further starts, with the charge +2, +1, 0, −1 or −2. Each charge's lowest state was then solved again, in every functional, with a free spin and a search for lower electronic states. A charge counts only if it stays at the defect. Its periodic images are removed by this study's own solution of Komsa and Pasquarello's model, with a Gaussian charge and a fitted dipole between layers of calculated permittivity, lined up at the far atoms. As a check, HSE06 relaxed each state again in a cell of twice the area, without that search. A layer's band edges are calculated apart, in the same functional on a k-mesh, and lined up by the potential at its inner atoms. They are the bulk material's, and lack a thin layer's confinement, though a monolayer's are those of the lone sheet. A crystal's have r²SCAN's shift from spin–orbit coupling, which nothing else has, and a glass's lie in the tails of its bands. No energy has vibrations or temperature.", "known_errors": "Against 10 measured levels of dangling bonds at Si and SiC under SiO₂, HSE06 was 0.58 eV off on average (28% of the gap). That failed our check, as it did no better between like cases than predicting no change. On Si its +1/0 levels were on average 0.31 eV too low (28%), and its 0/−1 levels 0.13 eV too high (12%). On SiC those of a C adatom over a second-layer C, which may not be the measured centre, were 2.01 eV too high (62%). Against 46 measured levels of main-group defects in bulk crystals, placed in the middle of such stacks' channels, HSE06 gave a value for 43, and was 0.13 eV off on average (7% of the gap). That missed our marks, but beat predicting no change between like cases. Against 24 measured levels of transition metals placed likewise, HSE06 was 0.18 eV off on average (13% of the gap). That passed our check. Against 9 measured levels in insulators, which are less surely assigned, HSE06 gave a value for 7, and was 0.54 eV off on average (8% of the insulator's calculated gap), mostly too low. That missed our marks, but beat predicting no change between like cases. Against 36 measured valence offsets at insulators, HSE06 was 0.73 eV off on average (36% of their size), mostly too low. That missed our marks, but beat predicting no change between like cases. HSE06's isotropic hyperfine couplings were a median of 22% from 9 measured ones. That missed our marks, but beat predicting no change between like cases. A 4×4 k-mesh moved r²SCAN's formation energies of seven defects by up to 0.03 eV (about 1%) in a stack on Si that is 12 Å wide, and a Si vacancy's by 0.18 eV (about 5%) in one of 11 Å. The search for forms had one round unless the method says two, and it can miss a lower one, above all in a glass. After one round, a harder search put some charge over 0.1 eV lower in r²SCAN in 18 of 70 random defects, by 0.55 eV on average (19% of those formation energies) and up to 1.3. After two, a third round did so in 8 of 50 others, by 0.47 eV on average (23% of those formation energies) and up to 1.0. A state with fewer than two unpaired electrons had our DFT code's light search for lower electronic states, and its standard one lowered none of 180 such states. In 139 defects, VASP's r²SCAN levels on the same structures differed by 0.02 eV on average (0.8% of the first layer's HSE06 gap).", "notes": ["In HSE06's charge +1 and 0 the stack's own anions have bonded to each other (O201–O221), which takes two holes. A level that makes such a bond may be the stack's own, and the search reaches it beside only some defects.", "A cell of twice the area moves HSE06's energy of charge −2 by +0.19 eV, so the values aren't converged to better than that.", "The defect may have further levels in its own layer's wider gap, since a charge whose orbital lies in the bands of amorphous InGa₃Zn₂O₈ can't be kept on it here.", "A level within about 1 eV of an edge of amorphous HfO₂ may be that of a carrier which the glass traps by itself, beside the defect.", "In HSE06 the valence band of amorphous HfO₂ reaches into the gap of amorphous InGa₃Zn₂O₈, to 0.55 eV, so a level or a Fermi level under that lies in that band."], "conventions": "Edges, levels and orbitals count from each functional's own valence edge of amorphous InGa₃Zn₂O₈, where that layer comes nearest to the defect. A formation energy has the Fermi level there, and exchanges atoms with hcp Zn and hcp Hf. A solid element has its r²SCAN structure, a dense k-mesh, and no spin unless it's Cr, Mn, Fe, Co or Ni. A hybrid's energy for a metal is a doubtful zero, as the program often warned there of an unstable state, and its search lowered Co and Ni by 0.1 to 0.3 eV an atom. Atoms keep their numbers in the clean stack. The near atoms' places count from the defect's centre, with z across the layers. Each is at its periodic image nearest that, so a bond may cross the cell's edge. An IAO charge is an atom's charge in our DFT code's intrinsic atomic orbitals. A distortion includes any shift of whole layers against each other, which so small a cell can exaggerate.", "the_site_in_the_clean_stack_in_HSE06": {"atoms": [{"atom": "Hf174", "bonds_angstrom": ["O 1.977", "O 2.006", "O 2.016", "O 2.018", "O 2.129"], "iao_charge": 1.57}]}, "band_edges_eV": {"HSE06": {"amorphous InGa₃Zn₂O₈": {"valence": 0.0, "conduction": 2.86}, "amorphous HfO₂": {"valence": 0.55, "conduction": 6.11}}, "HISS": {"amorphous InGa₃Zn₂O₈": {"valence": 0.0, "conduction": 3.81}, "amorphous HfO₂": {"valence": 0.59, "conduction": 6.95}}, "TASK": {"amorphous InGa₃Zn₂O₈": {"valence": 0.0, "conduction": 2.71}, "amorphous HfO₂": {"valence": 0.42, "conduction": 5.73}}, "r²SCAN": {"amorphous InGa₃Zn₂O₈": {"valence": 0.0, "conduction": 1.71}, "amorphous HfO₂": {"valence": 0.44, "conduction": 4.89}}}, "lowest held charges as the Fermi level rises through the gap of amorphous InGa₃Zn₂O₈": {"HSE06": ["+1", "0", "−2"], "HISS": ["+1", "0", "−2"], "TASK": ["+1", "0", "−2"], "r²SCAN": ["0", "−2"]}, "charge_transition_levels": [{"charges": "+1/0", "eV": {"HSE06": 1.56, "HISS": 2.06, "TASK": 0.6}, "against amorphous InGa₃Zn₂O₈": {"in the gap": ["HSE06", "HISS", "TASK"]}, "in_HSE06": {"both_charges_can_be_the_lowest": true, "mass_weighted_distortion_angstrom_root_u": 9.8, "note": "The two charges differ in their bonds, so the distortion and any relaxation energy include that rebonding, which may have a barrier.", "from the edges of amorphous InGa₃Zn₂O₈, eV": {"over_valence": 1.56, "under_conduction": 1.3}, "from the edges of amorphous HfO₂, eV": {"over_valence": 1.01, "under_conduction": 4.55}, "at the fixed atoms of charge +1": {"vertical_level_eV": 3.32, "relaxation_energy_eV": 1.76}, "eV in a cell of twice the area": 1.52}}, {"charges": "0/−1", "eV": {"HSE06": 2.58, "HISS": 3.21, "TASK": 1.43, "r²SCAN": 1.4}, "against amorphous InGa₃Zn₂O₈": {"in the gap": ["HSE06", "HISS", "TASK", "r²SCAN"]}, "in_HSE06": {"both_charges_can_be_the_lowest": false, "mass_weighted_distortion_angstrom_root_u": 7.5, "note": "The two charges differ in their bonds, so the distortion and any relaxation energy include that rebonding, which may have a barrier.", "from the edges of amorphous InGa₃Zn₂O₈, eV": {"over_valence": 2.58, "under_conduction": 0.28}, "from the edges of amorphous HfO₂, eV": {"over_valence": 2.03, "under_conduction": 3.53}, "eV in a cell of twice the area": 2.62}}, {"charges": "0/−2", "eV": {"HSE06": 2.01, "HISS": 2.54, "TASK": 0.99, "r²SCAN": 1.05}, "against amorphous InGa₃Zn₂O₈": {"in the gap": ["HSE06", "HISS", "TASK", "r²SCAN"]}, "in_HSE06": {"both_charges_can_be_the_lowest": true, "mass_weighted_distortion_angstrom_root_u": 14.8, "note": "The two charges differ in their bonds, so the distortion and any relaxation energy include that rebonding, which may have a barrier.", "from the edges of amorphous InGa₃Zn₂O₈, eV": {"over_valence": 2.01, "under_conduction": 0.85}, "from the edges of amorphous HfO₂, eV": {"over_valence": 1.46, "under_conduction": 4.09}, "eV in a cell of twice the area": 2.12}}, {"charges": "−1/−2", "eV": {"HSE06": 1.45, "HISS": 1.87, "TASK": 0.54, "r²SCAN": 0.7}, "against amorphous InGa₃Zn₂O₈": {"in the gap": ["HSE06", "HISS", "TASK", "r²SCAN"]}, "in_HSE06": {"both_charges_can_be_the_lowest": false, "note": "The two charges differ in their bonds, so the distortion and any relaxation energy include that rebonding, which may have a barrier.", "from the edges of amorphous InGa₃Zn₂O₈, eV": {"over_valence": 1.45, "under_conduction": 1.41}, "from the edges of amorphous HfO₂, eV": {"over_valence": 0.89, "under_conduction": 4.66}, "at the fixed atoms of charge −1": {"vertical_level_eV": 3.53, "relaxation_energy_eV": 2.08}, "eV in a cell of twice the area": 1.62}}], "U = E(q+1) + E(q−1) − 2E(q), in eV, by q": {"0": {"HSE06": 1.02, "HISS": 1.15, "TASK": 0.84}, "−1": {"HSE06": -1.13, "HISS": -1.34, "TASK": -0.89, "r²SCAN": -0.69}}, "charge_states": [{"charge": "+1", "formation_energy_eV": {"HSE06": 6.88, "HISS": 6.8}, "in_HSE06": {"net_spin_moment_mu_B": 1, "atoms": [{"atom": "Zn261", "bonds_angstrom": {"O117": 1.931, "O257": 1.95, "O210": 1.953, "O130": 2.037}, "bond_angles_degrees": [85.5, 99.6, 105.9, 107.2, 120.7, 127.0], "iao_charge": 1.53}, {"atom": "O201", "bonds_angstrom": {"O221": 1.313, "Hf167": 2.239}, "bond_angles_degrees": [70.9], "iao_charge": -0.2, "iao_charge_in_the_clean_stack": -0.8}, {"atom": "O221", "bonds_angstrom": {"O201": 1.313, "Hf167": 2.193, "Hf164": 2.229}, "bond_angles_degrees": [74.7, 108.6, 162.0], "iao_charge": -0.19, "iao_charge_in_the_clean_stack": -0.77}, {"atom": "Zn49", "bonds_angstrom": {"O228": 1.952, "O96": 1.98, "O110": 2.008}, "bond_angles_degrees": [117.8, 118.6, 119.7], "iao_charge": 1.49, "iao_charge_in_the_clean_stack": 1.47}, {"atom": "O98", "bonds_angstrom": {"Hf169": 2.099, "Hf148": 2.138, "In38": 2.185}, "bond_angles_degrees": [91.9, 102.8, 144.4], "iao_charge": -0.87, "iao_charge_in_the_clean_stack": -0.99}, {"atom": "Hf164", "bonds_angstrom": {"O248": 1.997, "O198": 2.053, "O117": 2.066, "O88": 2.081, "O73": 2.117, "O221": 2.229}, "iao_charge": 1.55, "iao_charge_in_the_clean_stack": 1.61}, {"atom": "Hf166", "bonds_angstrom": {"O219": 2.012, "O92": 2.028, "O126": 2.057, "O202": 2.074, "O247": 2.13, "O194": 2.617}, "iao_charge": 1.58, "iao_charge_in_the_clean_stack": 1.56}, {"atom": "Hf176", "bonds_angstrom": {"O208": 2.062, "O138": 2.075, "O254": 2.086, "O131": 2.089, "O126": 2.093, "O216": 2.121}, "iao_charge": 1.56, "iao_charge_in_the_clean_stack": 1.56}], "new_bonds_angstrom": {"O73–Hf164": 2.12, "O117–Zn261": 1.93, "O130–Zn261": 2.04, "O201–O221": 1.31, "O210–Zn261": 1.95, "O257–Zn261": 1.95}, "broken_bonds_angstrom": {"Zn49–O98": 2.95, "Hf164–O201": 2.93, "Hf166–O221": 3.8, "Hf176–O221": 3.7}, "largest_move_of_a_host_atom_angstrom": {"within 5 Å": 1.31, "beyond": 0.68}, "hirshfeld_spins": {"O201": 0.51, "O221": 0.42}, "hyperfine_couplings_MHz": [{"atom": "O201", "isotope": "O-17", "isotropic": -45.7, "principal_values": [-236.7, 47.2, 52.4]}, {"atom": "O221", "isotope": "O-17", "isotropic": -45.9, "principal_values": [-209.3, 33.6, 37.9]}, {"atom": "O88", "isotope": "O-17", "isotropic": -7.9, "principal_values": [-17.1, -3.4, -3.3]}, {"atom": "O187", "isotope": "O-17", "isotropic": -3.1, "principal_values": [-6.5, -1.4, -1.4]}], "localised_orbitals": [{"eV": 2.64, "spin": "down", "filling": 0.0, "share_on_the_near_atoms": 0.91, "largest_shares": {"O201": 0.48, "O221": 0.4}}], "included_correction_for_periodic_images_eV": -0.08, "near_atoms_angstrom": {"Zn261": [0.01, 0.01, -0.04], "O117": [1.39, 1.03, 0.85], "O210": [-0.22, -1.93, -0.01], "O257": [0.29, 0.28, -1.95], "O130": [-1.6, 1.25, -0.26], "Ga11": [-1.31, 1.09, -2.1], "O201": [-0.96, 0.08, 2.62], "O137": [2.49, -1.9, 0.68], "Hf178": [3.15, 0.02, 1.1], "Hf173": [-1.37, -2.9, 1.34], "Zn51": [1.24, -0.58, -3.22], "Hf161": [1.43, -3.17, -0.59], "Hf164": [1.21, 2.05, 2.64], "O89": [-3.05, -1.6, 0.92], "O221": [-0.12, 0.5, 3.54], "O114": [2.37, -1.91, -2.18], "O113": [3.74, 0.19, -0.86], "O78": [-2.47, 0.01, -2.95], "O88": [2.48, 0.44, 3.01], "O198": [-0.49, 3.18, 2.9], "O73": [1.89, 3.76, 1.59], "Hf167": [-0.88, -1.42, 4.28], "O248": [2.32, 2.95, 4.03], "O92": [0.89, -1.93, 5.19], "O131": [-2.13, 2.36, 5.13], "O254": [-1.52, -0.44, 5.9], "O202": [2.71, 0.56, 5.57], "Hf166": [1.58, -0.76, 6.7], "Hf176": [-1.45, 1.41, 6.86], "O194": [3.8, -1.88, 5.87], "O126": [0.57, 0.96, 7.17], "O138": [-3.5, 1.52, 7.16], "O247": [0.18, -1.8, 7.93], "O208": [-0.75, 3.25, 7.47], "O216": [-1.85, 0.0, 8.39], "O219": [2.64, -1.15, 8.37], "Hf148": [-1.9, 0.51, 10.31], "Hf169": [-1.35, 3.48, 10.67], "O228": [-1.78, 0.9, -11.26], "Zn49": [-0.02, 0.39, -11.95], "O98": [-1.58, 1.84, 11.96], "O96": [0.31, -1.51, -12.39], "In38": [-2.49, 2.73, -12.23], "O110": [1.14, 1.77, -12.84]}}, "change of HSE06's formation energy in a cell of twice the area, eV": 0.02}, {"charge": "0", "formation_energy_eV": {"HSE06": 8.44, "HISS": 8.86, "r²SCAN": 8.69}, "in_HSE06": {"net_spin_moment_mu_B": 0, "atoms": [{"atom": "Zn261", "bonds_angstrom": {"O117": 1.926, "O210": 1.945, "O257": 1.959, "O130": 2.036}, "bond_angles_degrees": [85.5, 99.5, 105.7, 106.8, 121.0, 127.2], "iao_charge": 1.53}, {"atom": "Hf166", "bonds_angstrom": {"O92": 2.005, "O219": 2.015, "O126": 2.052, "O202": 2.053, "O247": 2.155, "O194": 2.634}, "iao_charge": 1.56, "iao_charge_in_the_clean_stack": 1.56}, {"atom": "O221", "bonds_angstrom": {"O201": 1.486, "Hf164": 2.138, "Hf167": 2.172}, "bond_angles_degrees": [67.5, 71.9, 129.9], "iao_charge": -0.42, "iao_charge_in_the_clean_stack": -0.77}, {"atom": "Hf176", "bonds_angstrom": {"O131": 2.067, "O254": 2.077, "O208": 2.082, "O138": 2.088, "O126": 2.091, "O216": 2.171}, "iao_charge": 1.56, "iao_charge_in_the_clean_stack": 1.56}], "new_bonds_angstrom": {"O73–Hf164": 2.29, "O117–Zn261": 1.93, "O130–Zn261": 2.04, "O201–O221": 1.49, "O210–Zn261": 1.95, "O257–Zn261": 1.96}, "broken_bonds_angstrom": {"Hf166–O221": 3.25, "Hf176–O221": 2.9}, "largest_move_of_a_host_atom_angstrom": {"within 5 Å": 0.75, "beyond": 0.24}, "localised_orbitals": [{"eV": 0.54, "spin": "both", "filling": 1.0, "share_on_the_near_atoms": 0.32, "largest_shares": {"O221": 0.31, "O201": 0.28, "O131": 0.06}}], "included_correction_for_periodic_images_eV": -0.03, "near_atoms_angstrom": {"Zn261": [0.0, 0.0, 0.0], "O117": [1.36, 1.03, 0.89], "O210": [-0.21, -1.93, 0.02], "O257": [0.3, 0.27, -1.92], "O130": [-1.6, 1.23, -0.24], "Ga11": [-1.3, 1.07, -2.07], "O201": [-0.57, 0.41, 2.99], "O137": [2.51, -1.91, 0.69], "Hf178": [3.11, 0.04, 1.1], "Zn51": [1.26, -0.59, -3.18], "Hf173": [-1.35, -2.92, 1.38], "Hf164": [1.05, 1.88, 2.78], "O89": [-3.01, -1.59, 0.88], "Hf161": [1.43, -3.17, -0.55], "O114": [2.37, -1.92, -2.16], "O113": [3.73, 0.2, -0.87], "O78": [-2.47, 0.0, -2.95], "O221": [0.05, 0.75, 4.3], "Hf167": [-0.73, -1.27, 4.24], "O92": [0.93, -1.92, 5.22], "O131": [-2.19, 2.42, 5.11], "O254": [-1.65, -0.51, 5.88], "O202": [2.79, 0.52, 5.58], "Hf166": [1.64, -0.76, 6.7], "Hf176": [-1.42, 1.38, 6.72], "O126": [0.58, 0.94, 7.15], "O194": [3.85, -1.91, 5.85], "O138": [-3.46, 1.54, 7.15], "O208": [-0.74, 3.21, 7.42], "O247": [0.21, -1.81, 7.92], "O216": [-1.81, -0.01, 8.34], "O219": [2.68, -1.2, 8.36]}}, "change of HSE06's formation energy in a cell of twice the area, eV": -0.02, "higher_forms_without_the_electronic_search": {"r²SCAN": [{"eV_higher": 0.44, "net_spin_moment_mu_B": 0, "new_bonds_angstrom": {"O88–O117": 1.52, "O117–Zn261": 2.1, "O130–Zn261": 2.03, "Hf166–O184": 2.79, "Hf178–O242": 2.28, "O201–Zn261": 2.05, "O210–Zn261": 1.98, "O257–Zn261": 2.18}, "broken_bonds_angstrom": {"O88–Hf163": 3.02}}, {"eV_higher": 0.77, "net_spin_moment_mu_B": 0, "new_bonds_angstrom": {"O117–Hf167": 2.13, "O117–Hf173": 2.5, "O117–O201": 1.48, "O130–Zn261": 2.02, "Hf178–O242": 2.17, "O201–Zn261": 1.94, "O210–Zn261": 1.95, "O257–Zn261": 1.94}, "broken_bonds_angstrom": {"O117–Hf164": 3.16, "O117–Hf178": 4.76, "Hf167–O201": 2.9}}, {"eV_higher": 1.04, "net_spin_moment_mu_B": 0, "new_bonds_angstrom": {"O117–Zn261": 1.98, "O130–Zn261": 2.03, "O201–Zn261": 2.04, "O210–Zn261": 1.96, "O257–Zn261": 2.13}}]}}, {"charge": "−1", "formation_energy_eV": {"HSE06": 11.02, "HISS": 12.08, "r²SCAN": 10.09}, "in_HSE06": {"net_spin_moment_mu_B": 1, "atoms": [{"atom": "Zn261", "bonds_angstrom": {"O117": 1.939, "O210": 1.956, "O130": 2.012, "O257": 2.016}, "bond_angles_degrees": [84.3, 94.1, 103.4, 108.2, 122.4, 127.8], "iao_charge": 1.54}, {"atom": "O201", "bonds_angstrom": {"Hf167": 2.039, "Hf164": 2.128}, "bond_angles_degrees": [115.6], "iao_charge": -0.65, "iao_charge_in_the_clean_stack": -0.8}, {"atom": "O221", "bonds_angstrom": {"Hf164": 2.111, "Hf167": 2.22, "Hf176": 2.334}, "bond_angles_degrees": [100.3, 109.1, 141.0], "iao_charge": -0.64, "iao_charge_in_the_clean_stack": -0.77}], "new_bonds_angstrom": {"O73–Hf164": 2.72, "O117–Zn261": 1.94, "O130–Zn261": 2.01, "O210–Zn261": 1.96, "O257–Zn261": 2.02}, "largest_move_of_a_host_atom_angstrom": {"within 5 Å": 0.41, "beyond": 0.1}, "hirshfeld_spins": {"O201": 0.49, "O221": 0.44}, "hyperfine_couplings_MHz": [{"atom": "O201", "isotope": "O-17", "isotropic": -39.0, "principal_values": [-207.1, 44.0, 46.0]}, {"atom": "O221", "isotope": "O-17", "isotropic": -48.6, "principal_values": [-204.1, 28.9, 29.4]}, {"atom": "Hf164", "isotope": "Hf-177", "isotropic": -29.7, "principal_values": [-30.5, -29.8, -28.7]}, {"atom": "O126", "isotope": "O-17", "isotropic": -7.4, "principal_values": [-17.8, -2.2, -2.1]}], "localised_orbitals": [{"eV": 3.34, "spin": "down", "filling": 0.0, "share_on_the_near_atoms": 0.5, "largest_shares": {"O201": 0.43, "O221": 0.39}}], "included_correction_for_periodic_images_eV": 0.09, "near_atoms_angstrom": {"Zn261": [-0.08, 0.02, 0.15], "O257": [0.31, 0.23, -1.81], "O210": [-0.22, -1.92, 0.06], "O117": [1.31, 1.08, 1.0], "O130": [-1.64, 1.24, -0.23], "Ga11": [-1.27, 1.04, -2.04], "O201": [-0.59, 0.2, 2.72], "O137": [2.51, -1.88, 0.72], "Hf178": [3.05, 0.1, 1.15], "Zn51": [1.27, -0.56, -3.12], "Hf161": [1.42, -3.14, -0.53], "O89": [-2.99, -1.57, 0.88], "Hf173": [-1.36, -2.92, 1.42], "Hf164": [0.88, 1.71, 2.99], "O114": [2.39, -1.91, -2.15], "O113": [3.7, 0.21, -0.83], "O78": [-2.46, 0.01, -2.93], "Hf167": [-0.71, -1.19, 4.21], "O221": [0.06, 0.83, 4.72], "Hf176": [-1.3, 1.34, 6.55]}}, "change of HSE06's formation energy in a cell of twice the area, eV": 0.02, "higher_forms_without_the_electronic_search": {"HSE06": [{"eV_higher": 0.13, "net_spin_moment_mu_B": 1, "new_bonds_angstrom": {"O73–Hf164": 2.74, "O117–Zn261": 1.96, "O130–Zn261": 2.03, "Hf173–O201": 2.32, "O201–Zn261": 2.16, "O210–Zn261": 2.02, "O257–Zn261": 2.02}, "broken_bonds_angstrom": {"Hf164–O201": 3.13, "Hf166–O221": 3.18}}], "r²SCAN": [{"eV_higher": 0.17, "net_spin_moment_mu_B": 1, "new_bonds_angstrom": {"O117–Zn261": 1.97, "O130–Zn261": 2.03, "Hf173–O201": 2.29, "O201–Zn261": 2.12, "O210–Zn261": 2.03, "O257–Zn261": 2.05}, "broken_bonds_angstrom": {"Hf164–O201": 3.09}}]}}, {"charge": "−2", "formation_energy_eV": {"HSE06": 12.47, "HISS": 13.95, "r²SCAN": 10.79}, "in_HSE06": {"net_spin_moment_mu_B": 0, "atoms": [{"atom": "Zn261", "bonds_angstrom": {"O130": 1.945, "O201": 1.955, "O210": 1.99, "O117": 1.997}, "bond_angles_degrees": [84.2, 105.8, 110.3, 110.5, 118.2, 122.6], "iao_charge": 1.52}, {"atom": "In26", "bonds_angstrom": {"O227": 2.073, "O191": 2.109, "O95": 2.143, "O257": 2.242, "O105": 2.315, "O251": 2.349}, "iao_charge": 1.19, "iao_charge_in_the_clean_stack": 1.19}, {"atom": "O211", "bonds_angstrom": {"Ga29": 1.836, "Zn47": 1.927, "Ga8": 1.982}, "bond_angles_degrees": [109.9, 122.2, 127.9], "iao_charge": -0.94, "iao_charge_in_the_clean_stack": -0.91}], "new_bonds_angstrom": {"In26–O257": 2.24, "O117–Zn261": 2.0, "O130–Zn261": 1.95, "O201–Zn261": 1.96, "O210–Zn261": 1.99}, "broken_bonds_angstrom": {"In26–O211": 3.23}, "largest_move_of_a_host_atom_angstrom": {"within 5 Å": 1.07, "beyond": 0.5}, "included_correction_for_periodic_images_eV": 0.18, "near_atoms_angstrom": {"Zn261": [-0.37, 0.0, 0.68], "O210": [-0.25, -1.87, 0.01], "O117": [1.25, 1.1, 1.09], "O130": [-1.62, 1.21, -0.18], "O257": [0.42, 0.82, -2.42], "Ga11": [-1.3, 1.08, -1.97], "O201": [-0.63, 0.01, 2.62], "Hf178": [2.96, 0.13, 1.16], "O137": [2.49, -1.88, 0.72], "Zn51": [1.27, -0.6, -3.13], "Hf161": [1.39, -3.12, -0.53], "O89": [-3.0, -1.55, 0.85], "Hf173": [-1.37, -2.92, 1.4], "Hf164": [0.78, 1.52, 3.18], "O114": [2.32, -1.91, -2.14], "O113": [3.64, 0.22, -0.83], "O78": [-2.45, -0.02, -2.83], "O191": [-1.3, 2.8, -2.66], "In26": [0.24, 2.37, -4.03], "O227": [2.21, 2.86, -3.6], "O95": [0.08, 0.66, -5.31], "O251": [0.44, 4.7, -4.2], "O105": [-1.4, 2.64, -5.64], "Zn47": [-0.19, 3.12, -7.06], "O211": [1.59, 3.72, -6.64], "Ga29": [1.51, 5.35, -5.8], "Ga8": [3.2, 2.64, -7.05]}}, "change of HSE06's formation energy in a cell of twice the area, eV": 0.19, "higher_forms_without_the_electronic_search": {"HSE06": [{"eV_higher": 0.12, "net_spin_moment_mu_B": 0, "new_bonds_angstrom": {"O117–Zn261": 2.0, "O130–Zn261": 2.01, "O201–Zn261": 2.1, "O210–Zn261": 2.01, "O257–Zn261": 2.23}}], "r²SCAN": [{"eV_higher": 0.12, "net_spin_moment_mu_B": 0, "new_bonds_angstrom": {"O117–Zn261": 2.0, "O130–Zn261": 2.0, "Hf166–O221": 2.55, "O201–Zn261": 2.09, "O210–Zn261": 2.0, "O257–Zn261": 2.24}}, {"eV_higher": 0.18, "net_spin_moment_mu_B": 0, "new_bonds_angstrom": {"Zn55–O229": 2.18, "Zn60–O213": 2.0, "O89–Zn261": 2.07, "O130–Zn261": 1.87, "O136–Hf147": 2.3, "Hf161–O257": 2.21, "Hf166–O221": 2.42, "O201–Zn261": 1.88, "O210–Zn261": 2.0}, "broken_bonds_angstrom": {"In23–O196": 2.73, "O109–Hf147": 3.16, "Hf161–O213": 3.23, "Hf161–O229": 3.42}}]}}], "to_add_to_HSE06's_formation_energies_eV": {"with Hf from amorphous HfO₂ that is in equilibrium with the element O": -10.39}, "charges_tried_and_not_held": {"HSE06": {"+2": "the charge or a change of bonds went elsewhere in the stack"}, "r²SCAN": {"+1": "a hole lay in the stack's own filled states, wholly or in part"}}, "agreement_of_the_functionals": {"formation_energies_of_one_sign": "4 of 4"}, "run_times": ["r²SCAN relaxation in our DFT code, 18 runs (260 atoms): 189 to 2,530 s each on 16 vCPUs (AMD EPYC, AMD EPYC 9755, Intel Xeon).", "search of the defect's forms with the learned potential PET-MAD, 2 runs (260 atoms): 177 to 182 s each on 16 vCPUs (AMD EPYC, Intel Xeon).", "r²SCAN single point with a search for lower states in our DFT code, 4 runs (260 atoms): 201 to 674 s each on 32 vCPUs (AMD EPYC, AMD EPYC 9755).", "r²SCAN rough single points on the proposed forms in our DFT code, 4 runs (260 atoms): 79 to 478 s each on 16 vCPUs (AMD EPYC 9755, Intel Xeon, Intel Xeon 6975P-C).", "relaxations with a learned potential, and not DFT, 6 runs (260 atoms): 8 to 17 s each on one shared H100.", "HSE06 relaxation in our DFT code, 10 runs (260 atoms): 395 to 5,035 s each on 32 vCPUs (AMD EPYC, Intel Xeon).", "HSE06 single point with a search for lower states in our DFT code, 5 runs (260 atoms): 1,134 to 3,959 s each on 32 vCPUs (AMD EPYC, Intel Xeon).", "HISS single point with a search for lower states in our DFT code, 4 runs (260 atoms): 78 to 83 s each on one H100.", "HISS single point with a search for lower states in our DFT code (260 atoms): 1,857 s on 32 vCPUs (Intel Xeon).", "TASK single point with a search for lower states in our DFT code, 4 runs (260 atoms): 18 to 19 s each on one H100.", "TASK single point with a search for lower states in our DFT code (260 atoms): 219 s on 32 vCPUs (AMD EPYC).", "HSE06 single point with a search for lower states in our DFT code, 2 runs (260 atoms): 70 to 73 s each on one H100.", "r²SCAN relaxation in our DFT code (260 atoms): 18 s on one H100.", "HSE06 relaxation in our DFT code (520 atoms): 54 s on one H200.", "HSE06 relaxation in our DFT code, 4 runs (520 atoms): 62 to 174 s each on one H100."]}